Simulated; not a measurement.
{"formula": "Pb5Ti5O14", "space_group": "P1", "property": "Bader charges", "method": {"name": "r²SCAN+U (U = 1.4 eV on Ti), with Bader's analysis of the density", "program": "our DFT code", "known_error": "In our tests on over 100 crystals, our DFT code's and VASP's mean charges of an element differed by 0.01 e in the median, and by about 0.3 e at most, in perchlorates, where our DFT code's match a calculation with all the electrons."}, "notes": ["Sites are numbered by element in the order of the structure's list, and are given only where an element's atoms differ by 0.05 e or more.", "A Bader charge is not an oxidation state: in a salt it's usually smaller, and in an alloy it also counts how the atoms share the space.", "Our own script averages the atoms' charges, and gives any maximum of the density on a bond between two like atoms of a non-metal or metalloid to those atoms.", "The values leave out spin–orbit coupling.", "The remaining notes are on the crystal's structure and ground state.", "In our tests on oxides, the gap in r²SCAN with a U missed measured ones by 0.5 eV on average, and was about as often too wide as too narrow."], "values": {"mean_charges_e": {"Pb": 1.26, "Ti": 2.25, "O": -1.25}, "charges_of_unlike_sites_e": {"Pb1": 0.96, "Pb2": 1.04, "Pb3": 1.42, "Pb4": 1.43, "Pb5": 1.43, "Ti1": 2.14, "Ti2": 2.33, "Ti3": 2.32, "Ti4": 2.13, "Ti5": 2.33, "O1": -1.18, "O2": -1.3, "O3": -1.28, "O4": -1.3, "O5": -1.16, "O6": -1.27, "O7": -1.28, "O8": -1.21, "O9": -1.28, "O10": -1.29, "O11": -1.17, "O12": -1.29, "O13": -1.3, "O14": -1.2}, "mean_basin_volumes_Å3": {"Pb": 21.6, "Ti": 8.1, "O": 13.4}}, "structure": {"cell": {"a": 5.984, "b": 7.084, "c": 8.531, "alpha": 77.28, "beta": 72.55, "gamma": 82.97}, "sites": [["Pb", "1a", 0, 0, 0], ["Pb", "1a", 0.1809, 0.8261, 0.6362], ["Pb", "1a", 0.4118, 0.6263, 0.2192], ["Pb", "1a", 0.6119, 0.4287, 0.8151], ["Pb", "1a", 0.8041, 0.2217, 0.4086], ["Ti", "1a", 0.0508, 0.523, 0.0136], ["Ti", "1a", 0.227, 0.3495, 0.6018], ["Ti", "1a", 0.4349, 0.1352, 0.2091], ["Ti", "1a", 0.617, 0.9587, 0.7981], ["Ti", "1a", 0.8342, 0.7418, 0.4049], ["O", "1a", -0.0099, 0.2012, 0.6758], ["O", "1a", -0.0027, 0.682, 0.1818], ["O", "1a", 0.0919, 0.5851, 0.4852], ["O", "1a", 0.1906, 0.4904, 0.7849], ["O", "1a", 0.2019, 0.9861, 0.2852], ["O", "1a", 0.3009, 0.3759, 0.0864], ["O", "1a", 0.3985, 0.2872, 0.383], ["O", "1a", 0.42, 0.7749, 0.8882], ["O", "1a", 0.4811, 0.1855, 0.6855], ["O", "1a", 0.6007, 0.0796, 0.9834], ["O", "1a", 0.6085, 0.5835, 0.4812], ["O", "1a", 0.6922, 0.9775, 0.2859], ["O", "1a", 0.7958, 0.8845, 0.5874], ["O", "1a", 0.7959, 0.3962, 0.0804]], "relaxed_in": "r²SCAN+U (U = 1.4 eV on Ti)", "starting_structure": "a calculated one from the Alexandria database"}, "ground_state": {"method": "r²SCAN+U", "program": "our DFT code", "energy_above_hull_meV_per_atom": 108, "magnetic_order": "none"}, "run_times": {"this_property": ["Our DFT code, r²SCAN+U single point with Bader charges (24 atoms, 144 k-points): 55 s on 16 vCPUs (AMD EPYC)."]}}